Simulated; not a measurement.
{"formula": "MgB2", "space_group": "P6/mmm", "property": "dilute substitutional solute", "of": {"solute": "Fe"}, "method": {"name": "r²SCAN supercell, relaxed in a fixed cell and corrected for its strain", "program": "dft", "known_error": "In pure non-magnetic metals, plain r²SCAN missed 22 measured heats of solution by 0.13 eV on average and up to 0.5, 32 changes of volume by 0.6 Å³ and up to 3.8, with transition metals' the worst, and 18 bindings with a vacancy by 0.07 eV and up to 0.2, and all three heats at saturation were 0.3 to 0.7 eV too high; no compound was checked."}, "notes": ["One atom of Fe took the place of one of Mg or B in a supercell of 72 atoms that repeats every 9.3 Å, and the atoms were relaxed in the fixed cell. Each of two unlike sites was calculated."], "values": {"replaces": "Mg", "heat_of_solution_from_its_element_eV": 0.39, "chemical_potential_of_the_replaced_atom_for_that_heat_from_its_element_eV": -0.22, "heat_of_solution_at_saturation_eV": 0.85, "change_of_volume_Å3_per_solute_atom": -4.9, "solute_moment_μB": 3.0}, "structure": {"cell": {"a": 3.068, "c": 3.514}, "sites": [["Mg", "1a", 0, 0, 0], ["B", "2d", "1/3", "2/3", 0.5]], "relaxed_in": "r²SCAN", "starting_structure": "a measured one from the Crystallography Open Database"}, "ground_state": {"method": "r²SCAN", "program": "dft", "energy_above_hull_meV_per_atom": 0, "magnetic_order": "none"}, "notes_on_the_results": {"notes": ["Its heat of solution on Mg is 0.39 eV, counted from ferromagnetic bcc Fe (space group Im-3m). That is for the growth of the host that favours the solute most, with a chemical potential, counted from the element at 0 K, of −0.22 eV for Mg, in equilibrium with solid MgB₄ from the Materials Project. The heat would be 2.28 eV on B, in the growth that favours each. So those differences needn't be site preferences. The Fe prefers the site of Mg to that of B by 2.00 eV where the host is grown poorest in Mg, and the site of Mg to that of B by 1.67 eV where it is poorest in B. At saturation the heat on Mg is 0.85 eV, with chemical potentials, counted from the elements at 0 K, of −0.24 eV for Fe and 0.00 eV for Mg, in equilibrium with solid Mg₂FeB₆ from OQMD. That heat depends on how stable solid Mg₂FeB₆ really is, for which only a predicted structure was used. The higher the heat at saturation, the less dissolves. r²SCAN puts the magnetic metal Fe too low in energy beside many of its compounds, so a heat that is counted from it may be some tenths of an eV too high, above all where the solute loses its moment.", "With the Fe on Mg, relaxing moves the nearest atoms: 12 B by 0.04 Å inwards. The Fe stays on the site, and as nearest neighbours has 12 B at 2.46 Å. By the cell's stress and the host's bulk modulus, each atom of Fe would shrink the crystal by 4.9 Å³, or 51% of a mean atom's volume. For the fixed cell's strain, 0.01 eV has been taken off its energy there. The Fe has a moment of 3.05 μB. A real solute's may fluctuate or be screened, which this calculation can't show, and its size and heat depend on it. The cell has a net moment of 2.86 μB, along the solute's.", "On B the Fe would change the volume by +9.5 Å³, has next to no moment, and has 3 B at 1.87 Å.", "No site between the atoms was calculated. Each cell was relaxed again after the Fe had been pushed 0.3 Å off its place, so that no symmetry could hold it. That gained no more than 0.02 eV. A lower form may still have been missed. Zero-point motion and the entropy of vibrations are left out."]}, "run_times": {"this_property": ["Choice of a supercell: 3 s on 16 vCPUs (AMD EPYC).", "r²SCAN single point, 3 runs (3 atoms, 6,144 k-points): 9 to 12 s each on 4 vCPUs (AMD EPYC), summing to 31 s.", "r²SCAN single point, 4 runs (72 atoms): from 21 s (3×3×3 k-mesh, spin-polarised) to 85 s (256 k-points, spin-polarised) on 16 vCPUs (AMD EPYC), summing to 3.8 min.", "r²SCAN relaxation in a fixed cell, 8 runs (72 atoms, 3×3×3 k-mesh): from 15 s (4 steps) to 2.5 min (spin-polarised, 5 steps) on 16 vCPUs (AMD EPYC), summing to 6.9 min.", "Together these used 2.9 vCPU-hours.", "Its runs, timed or not, include those on the perfect crystal, but not any shared ones behind its elements' energies and its competing phases."]}}